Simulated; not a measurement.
{"formula": "NaCdSbS3", "space_group": "C2/c", "property": "orbital make-up of the electronic states", "method": {"name": "r²SCAN, with Löwdin's projections of the states", "program": "our DFT code", "known_error": "In our tests on 61 crystals, our DFT code and VASP agreed within 0.05 eV on a centre and 1 point on a share nine times in ten, but another choice of orbitals often changes a share by 10 to 60% of itself, and typically moves a centre by 0.1 eV, or by 0.3 for an early metal's d and 0.7 for a metal's p."}, "notes": ["Our DFT code projects the states on free atoms' orbitals, made orthogonal by Löwdin's method, and our own script averages over energy, so counts and shares are approximate.", "A shell's centre is the mean energy of the middle 80% of its filled states, over all its element's atoms, and its marks are the means around their 10% and 90% points. Its count includes its share of the bonds, so a formally empty shell has one too.", "In our tests against measurement (in arXiv:1505.05245 and arXiv:2007.11150), r²SCAN put the d states of Zn and Cd 1.6 to 3.2 eV too high.", "Energies are from the valence-band top, and states are counted down to −17 eV. A shell may have gaps between its marks, so its centre is a mean and needn't be a level. Weight in a distant band can pull a mark far out, and the centre too.", "The shares of the highest filled and the lowest empty state are means over any states that are degenerate with them. Those within 0.3 eV can differ, since a flatter band nearby can outweigh that state.", "These states are calculated without spin–orbit coupling, which would split Sb 5p.", "The remaining notes are on the crystal's structure and ground state.", "The gap in r²SCAN is typically 20 to 30% too narrow, by our tests."], "caution": "Some of these results are doubtful; see the notes after them.", "structure": {"cell": {"a": 8.21, "b": 8.263, "c": 17.132, "beta": 103.1}, "sites": [["Na", "8f", 0.1621, 0.1498, 0.0792], ["Cd", "4e", 0, 0.3789, 0.25], ["Cd", "4e", 0, 0.8721, 0.25], ["Sb", "8f", 0.1791, 0.3761, 0.5949], ["S", "8f", 0.0492, 0.4354, 0.4009], ["S", "8f", 0.0974, 0.0743, 0.9032], ["S", "8f", 0.2493, 0.3317, 0.742]], "relaxed_in": "r²SCAN", "starting_structure": "a calculated one from the Materials Project"}, "values": {"filled_shells": {"Cd 4d": {"electrons_per_atom": 10.0, "centre_eV": -7.91, "lower_mark_eV": -8.2, "upper_mark_eV": -7.6}, "Sb 5s": {"electrons_per_atom": 1.8, "centre_eV": -8.2, "lower_mark_eV": -13.5, "upper_mark_eV": -1.2}, "Sb 5p": {"electrons_per_atom": 2.5, "centre_eV": null, "lower_mark_eV": null, "upper_mark_eV": -1.0}, "S 3p": {"electrons_per_atom": 4.9, "centre_eV": -2.21, "lower_mark_eV": -5.0, "upper_mark_eV": -0.7}}, "shares_within_0.3_eV_of_the_valence_band_top_percent": {"S 3p": 71, "Sb 5p": 14, "Sb 5s": 10, "Cd 4d": 2, "the rest": 3}, "shares_within_0.3_eV_of_the_conduction_band_bottom_percent": {"S 3p": 25, "Sb 5p": 25, "Sb 5s": 3, "the rest": 47}, "shares_of_the_highest_filled_state_percent": {"S 3p": 68, "Sb 5p": 17, "Sb 5s": 10, "Cd 4d": 2, "the rest": 4}, "shares_of_the_lowest_empty_state_percent": {"S 3p": 25, "Sb 5p": 13, "Sb 5s": 2, "the rest": 60}}, "ground_state": {"method": "r²SCAN", "program": "our DFT code", "energy_above_hull_meV_per_atom": 10, "magnetic_order": "none"}, "notes_on_the_results": {"notes": ["Part of Sb 5p lies far down, among the s bands, which pull its lower mark down to −12.1 eV, and can pull its centre too, which comes out at −4.16 eV, so neither is given as a value.", "The rest of the states lies in shells that aren't named, such as most elements' outer s, or in no orbital, as between the atoms. At the conduction-band bottom it is so large that the named shells are a poor description. Most metals' empty p shells aren't projected on, so their neighbours' counts and shares take in part of that weight."]}, "run_times": {"this_property": ["Our DFT code, r²SCAN single point with density of states (24 atoms, 75 k-points, 400-point k-mesh for the density of states): 76 s on 16 vCPUs (AMD EPYC)."]}}